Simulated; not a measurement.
{"formula": "NaSr2MnH6", "space_group": "Fm-3m", "property": "spin–orbit splittings at the band edges", "method": {"name": "r²SCAN with spin–orbit coupling", "program": "dft", "known_error": "In our tests on 11 semiconductors with no atom heavier than tellurium, r²SCAN's split-off energies were typically 5% under the measured ones (in Carrier and Wei, arXiv:cond-mat/0403409), while its gaps are usually too narrow, and its spin splittings have had only one test against measurement (Sakano et al., arXiv:1205.3005)."}, "notes": ["The bands, and so the gap, were made self-consistent with spin–orbit coupling, with no atom moved.", "The crystal has an inversion, which with time reversal keeps every level twofold, so no band's spins are split.", "The remaining notes are on the crystal's structure and ground state.", "The gap in r²SCAN is typically 20 to 30% too narrow, by our tests."], "values": {"r²SCAN_gap_without_the_coupling_eV": 1.46, "r²SCAN_gap_with_the_coupling_eV": 1.45, "valence_top_at": "Γ", "conduction_bottom_at": "X", "valence_spin_splitting_meV": 0, "valence_spin_splitting_coefficient_α_eV_Å": 0, "conduction_spin_splitting_meV": 0, "conduction_spin_splitting_coefficient_α_eV_Å": 0}, "structure": {"cell": {"a": 7.677}, "sites": [["Na", "4a", 0, 0, 0], ["Sr", "8c", 0.25, 0.25, 0.25], ["Mn", "4b", 0.5, 0.5, 0.5], ["H", "24e", 0.2781, 0, 0]], "relaxed_in": "r²SCAN", "starting_structure": "a calculated one from the Open Quantum Materials Database"}, "ground_state": {"method": "r²SCAN", "program": "dft", "energy_above_hull_meV_per_atom": 60, "magnetic_order": "none"}, "notes_on_the_results": {"notes": ["Without the coupling, the valence edge at W has three levels within 241 meV. With it, the second pair of levels there lies 232 meV lower than the first, and the third 258 meV lower. The closest fit to one threefold level has a split-off energy of 42 meV. That doesn't count as a value, since unrelated levels can fit so small an energy by chance.", "Without the coupling, the conduction edge isn't a threefold level that lies clear of the other bands, so it gets no split-off energy."]}, "run_times": {"this_property": ["r²SCAN+SOC single point with band energies (10 atoms, 5×5×5 k-mesh, with a search for the band edges over many further k-points): 11 s on 16 vCPUs (Intel Xeon)."]}}